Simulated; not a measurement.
{"material": "amorphous Zr₀.₉La₀.₁O₁.₉₅ on SiGe", "family": "amorphous insulators on silicon, germanium and other cubic channels", "design": {"channel": "SiGe", "host": "Zr", "guest": "La", "share": 0.1, "nitrogen": 0}, "what": "one periodic stack of amorphous Zr₀.₉La₀.₁O₁.₉₅ and SiGe(001), with two interfaces", "formula": "La4Zr35Ge44O92Si44", "method": "A stack is periodic, with two abrupt interfaces on SiGe(001), and has no native oxide, interlayer, hydrogen or fixed charge. The insulator has just enough extra anions to take the electrons of the faces' cut bonds. The channel is an unstrained, ordered cell of eight atoms, and not a random alloy. The insulator was melted and quenched between the faces by the learned potential PET-MAD, with every mass set to 25 u, under restraints that keep the channel whole, its back bonds free of anions, the anions apart and the film unpolarised. Then r²SCAN relaxed it for up to about eight steps at one k-point, with the channel's inner planes held, and lined up the two sides by the potentials at their atoms. The insulator's edges are medians over 6 cells of the glass alone, which PET-MAD quenched and r²SCAN relaxed. They are from PBE0 with 1/ε∞ of exact exchange, in one snapshot of PET-MAD's zero-point and 300 K vibrations. The channel's edges are HSE06's at r²SCAN's lattice, with the valence edge raised as spin–orbit coupling raises r²SCAN's. The code is our DFT code, but for the channel's lattice and spin–orbit shift and the glass's ε∞, which are VASP's.", "check_against_measurements": {"summary": "This method failed its check, against internal photoemission from one group on 12 channels and photoemission from seven groups on silicon. Between channels, a change in the insulator's conduction edge over the channel's valence edge was 0.68 eV off (root mean square), where 0.5 was allowed and predicting no change gives 0.70. A change of insulator was 0.69 eV off for electrons, against 0.64, and 0.87 for holes, against 0.92. Without silica, both were about twice as far off as predicting no change. Against internal photoemission, the conduction edges of insulators other than silica lay 0.5 eV too low on silicon, on average, and 0.5 eV too high on germanium. Barriers for holes were 0.7 eV too high on average, and Al₂O₃'s and HfO₂'s on silicon 0.9 to 2.3 eV too high. Nine of the alloy channels weren't compared, SiGe among them. The channel's gap, which the barrier for electrons subtracts, is unchecked, as are the density, the permittivity and the bonds.", "properties": {}}, "caveats": ["The potential feels no long-range field, and it sets where the ions near the interface end up, and so the interface's dipole. Melting eight pairs again in r²SCAN moved their mean barriers by up to 0.7 eV, and the standard errors leave that out.", "A stack has a gap if r²SCAN gives it over 0.3 eV at its one k-point. The others are averaged in, and the mean is unsound if they are the majority.", "By our own rule, a cell is partly crystallised if its cations' strongest Bragg peak is over half a perfect crystal's. Glassy ones have 0.15 to 0.4 of it, and some lie between.", "The hybrid's gaps of these glasses can miss those of real films by about 2 eV either way. Silica's is 9.9 eV against a measured 8.9 (Afanas'ev and Stesmans, 2000)."], "this_stack": {"electron_barrier_ev": 1.286, "hole_barrier_ev": 3.399, "r2scan_gap_at_one_k_point_ev": 0.925}, "mean_of_all_stacks": {"electron_barrier_ev": 1.502, "hole_barrier_ev": 3.181, "percent_with_a_gap": 100.0}, "partly_crystallised": false, "strongest_bragg_peak_of_the_cations": 0.279, "mean_atom_of_the_channel_faces": {"bonds_to_insulator_anions": 2.062, "bonds_to_insulator_cations": 0.0, "bonds_along_the_face": 0.0, "share_with_under_four_bonds": 0.0}, "largest_force_left_ev_angstrom": 0.07, "quench_ps": 13.8, "structure_from_learned_potential": {"lattice_angstrom": [[11.106, 0.0, 0.0], [0.0, 11.106, 0.0], [0.0, 0.0, 30.985]], "sites_fractional": [["Si", 0.9783, 0.9803, 0.4686], ["Ge", 0.2776, 0.2754, 0.4463], ["Si", 0.9724, 0.4697, 0.4514], ["Ge", 0.2601, 0.769, 0.4422], ["Si", 0.4738, 0.9764, 0.4484], ["Ge", 0.759, 0.263, 0.4431], ["Si", 0.4877, 0.478, 0.4552], ["Ge", 0.7675, 0.7547, 0.4492], ["Si", 0.1222, 0.3794, 0.4058], ["Ge", 0.3818, 0.1232, 0.4024], ["Si", 0.106, 0.8831, 0.4049], ["Ge", 0.3862, 0.6198, 0.406], ["Si", 0.6152, 0.3785, 0.4031], ["Ge", 0.8911, 0.1132, 0.4091], ["Si", 0.6222, 0.8749, 0.4062], ["Ge", 0.8843, 0.6157, 0.4035], ["Si", 0.0056, 0.2464, 0.361], ["Ge", 0.2419, 0.9996, 0.3597], ["Si", 0.0038, 0.7491, 0.3589], ["Ge", 0.2478, 0.5037, 0.3601], ["Si", 0.503, 0.249, 0.358], ["Ge", 0.7502, 0.0017, 0.3614], ["Si", 0.5062, 0.7472, 0.3599], ["Ge", 0.7443, 0.5016, 0.359], ["Si", 0.1223, 0.125, 0.3136], ["Ge", 0.3778, 0.375, 0.3136], ["Si", 0.1223, 0.625, 0.3136], ["Ge", 0.3778, 0.875, 0.3136], ["Si", 0.6223, 0.125, 0.3136], ["Ge", 0.8778, 0.375, 0.3136], ["Si", 0.6223, 0.625, 0.3136], ["Ge", 0.8778, 0.875, 0.3136], ["Si", 0.0027, 0.0, 0.2688], ["Ge", 0.2472, 0.25, 0.2688], ["Si", 0.0027, 0.5, 0.2688], ["Ge", 0.2472, 0.75, 0.2688], ["Si", 0.5027, 0.0, 0.2688], ["Ge", 0.7472, 0.25, 0.2688], ["Si", 0.5027, 0.5, 0.2688], ["Ge", 0.7472, 0.75, 0.2688], ["Si", 0.1223, 0.375, 0.224], ["Ge", 0.3778, 0.125, 0.224], ["Si", 0.1223, 0.875, 0.224], ["Ge", 0.3778, 0.625, 0.224], ["Si", 0.6223, 0.375, 0.224], ["Ge", 0.8778, 0.125, 0.224], ["Si", 0.6223, 0.875, 0.224], ["Ge", 0.8778, 0.625, 0.224], ["Si", 0.0027, 0.25, 0.1792], ["Ge", 0.2472, 0.0, 0.1792], ["Si", 0.0027, 0.75, 0.1792], ["Ge", 0.2472, 0.5, 0.1792], ["Si", 0.5027, 0.25, 0.1792], ["Ge", 0.7472, 0.0, 0.1792], ["Si", 0.5027, 0.75, 0.1792], ["Ge", 0.7472, 0.5, 0.1792], ["Si", 0.1223, 0.125, 0.1344], ["Ge", 0.3778, 0.375, 0.1344], ["Si", 0.1223, 0.625, 0.1344], ["Ge", 0.3778, 0.875, 0.1344], ["Si", 0.6223, 0.125, 0.1344], ["Ge", 0.8778, 0.375, 0.1344], ["Si", 0.6223, 0.625, 0.1344], ["Ge", 0.8778, 0.875, 0.1344], ["Si", 0.0067, 0.9996, 0.0906], ["Ge", 0.2461, 0.2465, 0.0876], ["Si", 0.0039, 0.5021, 0.087], ["Ge", 0.2463, 0.7476, 0.0894], ["Si", 0.5038, 0.0021, 0.0889], ["Ge", 0.7423, 0.2525, 0.0901], ["Si", 0.5033, 0.5034, 0.0897], ["Ge", 0.7491, 0.7452, 0.0889], ["Si", 0.1188, 0.3691, 0.0415], ["Ge", 0.3846, 0.1283, 0.0424], ["Si", 0.1259, 0.8769, 0.045], ["Ge", 0.3801, 0.6272, 0.0452], ["Si", 0.6204, 0.3802, 0.0444], ["Ge", 0.8802, 0.1277, 0.05], ["Si", 0.6176, 0.8664, 0.0459], ["Ge", 0.8837, 0.6336, 0.0406], ["Si", 0.972, 0.2596, 0.9993], ["Ge", 0.2766, 0.9759, 0.9996], ["Si", 0.988, 0.7852, 0.9973], ["Ge", 0.2679, 0.4841, 0.0013], ["Si", 0.4812, 0.2796, 0.9991], ["Ge", 0.7617, 0.9875, 0.0076], ["Si", 0.4838, 0.7637, 0.999], ["Ge", 0.7704, 0.4806, 0.999], ["O", 0.449, 0.3248, 0.7394], ["Zr", 0.8124, 0.1522, 0.8228], ["O", 0.4023, 0.7627, 0.6443], ["O", 0.7395, 0.7723, 0.7775], ["O", 0.2425, 0.3215, 0.8018], ["O", 0.823, 0.1246, 0.616], ["O", 0.3781, 0.1434, 0.5608], ["Zr", 0.0636, 0.3483, 0.7898], ["O", 0.002, 0.5238, 0.498], ["O", 0.6071, 0.1548, 0.5753], ["O", 0.9315, 0.6852, 0.5609], ["O", 0.4955, 0.2727, 0.8284], ["O", 0.7432, 0.2735, 0.8726], ["O", 0.2998, 0.8022, 0.8838], ["O", 0.3452, 0.4075, 0.6267], ["O", 0.0527, 0.3987, 0.578], ["O", 0.3771, 0.3737, 0.9857], ["Zr", 0.9208, 0.4902, 0.5555], ["O", 0.959, 0.2694, 0.835], ["La", 0.4652, 0.3271, 0.5663], ["O", 0.3074, 0.925, 0.5631], ["Zr", 0.3415, 0.1722, 0.819], ["Zr", 0.5044, 0.9949, 0.5573], ["O", 0.2206, 0.0089, 0.9484], ["O", 0.0169, 0.7073, 0.8618], ["O", 0.0452, 0.7261, 0.9552], ["O", 0.8648, 0.3748, 0.4621], ["La", 0.8576, 0.8385, 0.8426], ["O", 0.736, 0.0496, 0.9558], ["Zr", 0.8607, 0.7629, 0.7269], ["O", 0.7271, 0.7236, 0.5059], ["O", 0.8022, 0.0439, 0.8769], ["O", 0.8541, 0.2993, 0.5603], ["O", 0.5035, 0.8037, 0.5424], ["Zr", 0.1153, 0.2111, 0.696], ["Zr", 0.3558, 0.8913, 0.7696], ["O", 0.8774, 0.7624, 0.6592], ["O", 0.107, 0.9778, 0.4936], ["Zr", 0.7652, 0.606, 0.6418], ["O", 0.7252, 0.7708, 0.8918], ["O", 0.5373, 0.2838, 0.6356], ["O", 0.5173, 0.0327, 0.4933], ["Zr", 0.5998, 0.6452, 0.5499], ["O", 0.4251, 0.0673, 0.7765], ["O", 0.4834, 0.8307, 0.7244], ["O", 0.2199, 0.3638, 0.7057], ["Zr", 0.0436, 0.4938, 0.6909], ["O", 0.2265, 0.5435, 0.9515], ["O", 0.8978, 0.8996, 0.9807], ["Zr", 0.224, 0.9613, 0.8859], ["O", 0.9364, 0.8948, 0.5909], ["O", 0.257, 0.7369, 0.7927], ["O", 0.5104, 0.1253, 0.6957], ["O", 0.4832, 0.7836, 0.8074], ["Zr", 0.9163, 0.0347, 0.9286], ["O", 0.7157, 0.4626, 0.6737], ["La", 0.2705, 0.9414, 0.6483], ["O", 0.3659, 0.8832, 0.4613], ["O", 0.6695, 0.0756, 0.7961], ["Zr", 0.9038, 0.9652, 0.6503], ["O", 0.3597, 0.0934, 0.876], ["Zr", 0.5706, 0.8321, 0.6605], ["Zr", 0.6404, 0.1297, 0.6459], ["Zr", 0.8712, 0.4147, 0.8684], ["O", 0.7268, 0.5189, 0.8541], ["O", 0.2163, 0.9923, 0.8151], ["O", 0.8713, 0.3589, 0.9888], ["Zr", 0.3259, 0.5908, 0.6376], ["O", 0.9011, 0.582, 0.7195], ["O", 0.0879, 0.8674, 0.6491], ["Zr", 0.7717, 0.4001, 0.7292], ["O", 0.5488, 0.6952, 0.96], ["O", 0.2393, 0.7051, 0.4944], ["O", 0.7166, 0.9603, 0.6681], ["O", 0.9867, 0.4739, 0.9111], ["Zr", 0.0659, 0.9726, 0.7653], ["O", 0.8925, 0.0334, 0.5109], ["Zr", 0.3261, 0.7455, 0.547], ["O", 0.6945, 0.2208, 0.4931], ["Zr", 0.8443, 0.8524, 0.5386], ["O", 0.5506, 0.5307, 0.4986], ["O", 0.2141, 0.5754, 0.8543], ["O", 0.0358, 0.9593, 0.8906], ["O", 0.2071, 0.6928, 0.5924], ["O", 0.3904, 0.3759, 0.4723], ["O", 0.7382, 0.5121, 0.9445], ["Zr", 0.033, 0.7223, 0.6157], ["O", 0.4445, 0.5452, 0.793], ["La", 0.5956, 0.1351, 0.8986], ["O", 0.9982, 0.7828, 0.7769], ["O", 0.5129, 0.9828, 0.6257], ["Zr", 0.7668, 0.1409, 0.5437], ["O", 0.0225, 0.1039, 0.658], ["O", 0.937, 0.9323, 0.7176], ["O", 0.0916, 0.1573, 0.7572], ["Zr", 0.1039, 0.6051, 0.9105], ["O", 0.2187, 0.2165, 0.494], ["O", 0.993, 0.1787, 0.9558], ["Zr", 0.0952, 0.6466, 0.8067], ["O", 0.9557, 0.3535, 0.7369], ["O", 0.7325, 0.5345, 0.578], ["Zr", 0.3965, 0.2834, 0.6758], ["Zr", 0.9865, 0.2429, 0.603], ["O", 0.4284, 0.5954, 0.5747], ["O", 0.6593, 0.524, 0.7643], ["Zr", 0.3247, 0.4679, 0.75], ["Zr", 0.2151, 0.079, 0.5339], ["O", 0.7088, 0.311, 0.7865], ["O", 0.6429, 0.7255, 0.6126], ["O", 0.1399, 0.5172, 0.7584], ["O", 0.5425, 0.2258, 0.9567], ["O", 0.0216, 0.3351, 0.659], ["Zr", 0.5888, 0.4393, 0.8197], ["O", 0.702, 0.9535, 0.5536], ["O", 0.3865, 0.5568, 0.7006], ["O", 0.9003, 0.8467, 0.4715], ["O", 0.1056, 0.1303, 0.5779], ["O", 0.9297, 0.0196, 0.8046], ["Zr", 0.3706, 0.6727, 0.8448], ["Zr", 0.5836, 0.6972, 0.7589], ["O", 0.3908, 0.8678, 0.9837], ["O", 0.2715, 0.1519, 0.6697], ["O", 0.9421, 0.5533, 0.6307], ["O", 0.1548, 0.6112, 0.6653], ["O", 0.2222, 0.9286, 0.7284], ["O", 0.6788, 0.7101, 0.6989], ["Zr", 0.5804, 0.1799, 0.7536], ["Zr", 0.6435, 0.628, 0.909], ["O", 0.9776, 0.4918, 0.8188], ["O", 0.5043, 0.5655, 0.8713], ["O", 0.7114, 0.2315, 0.7073]]}, "structure_after_r2scan": {"lattice_angstrom": [[11.106, 0.0, 0.0], [0.0, 11.106, 0.0], [0.0, 0.0, 30.985]], "sites_fractional": [["Si", 0.9765, 0.984, 0.4637], ["Ge", 0.2757, 0.2787, 0.4442], ["Si", 0.9702, 0.474, 0.4488], ["Ge", 0.259, 0.7734, 0.4409], ["Si", 0.4734, 0.9792, 0.4466], ["Ge", 0.7554, 0.2688, 0.4415], ["Si", 0.4849, 0.4816, 0.4533], ["Ge", 0.7658, 0.7594, 0.447], ["Si", 0.1213, 0.3812, 0.4048], ["Ge", 0.3809, 0.1267, 0.4016], ["Si", 0.1043, 0.8845, 0.4046], ["Ge", 0.3834, 0.6246, 0.4055], ["Si", 0.6128, 0.3812, 0.4022], ["Ge", 0.8858, 0.1198, 0.4088], ["Si", 0.6206, 0.8759, 0.405], ["Ge", 0.8811, 0.62, 0.4025], ["Si", 0.0047, 0.2472, 0.3604], ["Ge", 0.242, 0.9994, 0.3592], ["Si", 0.0038, 0.7506, 0.358], ["Ge", 0.2482, 0.5039, 0.3593], ["Si", 0.5028, 0.2503, 0.3571], ["Ge", 0.7507, 0.0023, 0.3606], ["Si", 0.5056, 0.7476, 0.3589], ["Ge", 0.7441, 0.5015, 0.3581], ["Si", 0.1223, 0.125, 0.3136], ["Ge", 0.3778, 0.375, 0.3136], ["Si", 0.1223, 0.625, 0.3136], ["Ge", 0.3778, 0.875, 0.3136], ["Si", 0.6223, 0.125, 0.3136], ["Ge", 0.8778, 0.375, 0.3136], ["Si", 0.6223, 0.625, 0.3136], ["Ge", 0.8778, 0.875, 0.3136], ["Si", 0.0027, 0.0, 0.2688], ["Ge", 0.2472, 0.25, 0.2688], ["Si", 0.0027, 0.5, 0.2688], ["Ge", 0.2472, 0.75, 0.2688], ["Si", 0.5027, 0.0, 0.2688], ["Ge", 0.7472, 0.25, 0.2688], ["Si", 0.5027, 0.5, 0.2688], ["Ge", 0.7472, 0.75, 0.2688], ["Si", 0.1223, 0.375, 0.224], ["Ge", 0.3778, 0.125, 0.224], ["Si", 0.1223, 0.875, 0.224], ["Ge", 0.3778, 0.625, 0.224], ["Si", 0.6223, 0.375, 0.224], ["Ge", 0.8778, 0.125, 0.224], ["Si", 0.6223, 0.875, 0.224], ["Ge", 0.8778, 0.625, 0.224], ["Si", 0.0027, 0.25, 0.1792], ["Ge", 0.2472, 0.0, 0.1792], ["Si", 0.0027, 0.75, 0.1792], ["Ge", 0.2472, 0.5, 0.1792], ["Si", 0.5027, 0.25, 0.1792], ["Ge", 0.7472, 0.0, 0.1792], ["Si", 0.5027, 0.75, 0.1792], ["Ge", 0.7472, 0.5, 0.1792], ["Si", 0.1223, 0.125, 0.1344], ["Ge", 0.3778, 0.375, 0.1344], ["Si", 0.1223, 0.625, 0.1344], ["Ge", 0.3778, 0.875, 0.1344], ["Si", 0.6223, 0.125, 0.1344], ["Ge", 0.8778, 0.375, 0.1344], ["Si", 0.6223, 0.625, 0.1344], ["Ge", 0.8778, 0.875, 0.1344], ["Si", 0.0066, 0.9992, 0.0906], ["Ge", 0.2455, 0.2468, 0.0878], ["Si", 0.0038, 0.5012, 0.0868], ["Ge", 0.2469, 0.7471, 0.0895], ["Si", 0.5035, 0.002, 0.0889], ["Ge", 0.7431, 0.2519, 0.0903], ["Si", 0.5026, 0.5034, 0.0898], ["Ge", 0.7494, 0.7449, 0.0891], ["Si", 0.1176, 0.3674, 0.0406], ["Ge", 0.383, 0.1278, 0.0424], ["Si", 0.1254, 0.8754, 0.0446], ["Ge", 0.3784, 0.6252, 0.0442], ["Si", 0.6194, 0.3786, 0.0448], ["Ge", 0.8798, 0.1265, 0.0492], ["Si", 0.6173, 0.8654, 0.0455], ["Ge", 0.882, 0.6314, 0.0401], ["Si", 0.9692, 0.259, 0.9986], ["Ge", 0.2751, 0.9755, 0.0], ["Si", 0.9878, 0.7822, 0.9975], ["Ge", 0.2665, 0.4809, 0.0005], ["Si", 0.4799, 0.2798, 0.9999], ["Ge", 0.7623, 0.9848, 0.0078], ["Si", 0.4818, 0.7642, 0.9989], ["Ge", 0.7679, 0.478, 0.9993], ["O", 0.4487, 0.337, 0.7367], ["Zr", 0.8137, 0.1521, 0.8227], ["O", 0.4016, 0.7711, 0.6415], ["O", 0.7388, 0.78, 0.776], ["O", 0.2402, 0.3271, 0.7998], ["O", 0.823, 0.1326, 0.6137], ["O", 0.3784, 0.1488, 0.5555], ["Zr", 0.0627, 0.3554, 0.7868], ["O", 0.9997, 0.529, 0.4955], ["O", 0.6071, 0.1594, 0.5734], ["O", 0.931, 0.6929, 0.5587], ["O", 0.4963, 0.2828, 0.8229], ["O", 0.7497, 0.2677, 0.873], ["O", 0.3076, 0.815, 0.8816], ["O", 0.3443, 0.4158, 0.6242], ["O", 0.0549, 0.4048, 0.5748], ["O", 0.3771, 0.3728, 0.9838], ["Zr", 0.9216, 0.4962, 0.5531], ["O", 0.957, 0.2732, 0.8309], ["La", 0.4589, 0.3333, 0.5631], ["O", 0.3079, 0.9315, 0.5614], ["Zr", 0.3425, 0.1815, 0.8179], ["Zr", 0.5047, 0.0004, 0.555], ["O", 0.2238, 0.0117, 0.948], ["O", 0.0151, 0.7098, 0.8605], ["O", 0.0428, 0.7261, 0.9543], ["O", 0.8625, 0.3798, 0.4593], ["La", 0.8564, 0.8384, 0.8415], ["O", 0.736, 0.0441, 0.9552], ["Zr", 0.8597, 0.7709, 0.7251], ["O", 0.726, 0.7288, 0.5038], ["O", 0.8031, 0.0389, 0.8761], ["O", 0.855, 0.3071, 0.5579], ["O", 0.5035, 0.8088, 0.5403], ["Zr", 0.1144, 0.2197, 0.6934], ["Zr", 0.3555, 0.9038, 0.7687], ["O", 0.8776, 0.7707, 0.6571], ["O", 0.1013, 0.9803, 0.4921], ["Zr", 0.765, 0.614, 0.6401], ["O", 0.7228, 0.7675, 0.8899], ["O", 0.5369, 0.2911, 0.6328], ["O", 0.5209, 0.0349, 0.4912], ["Zr", 0.5996, 0.6502, 0.5482], ["O", 0.426, 0.0784, 0.7746], ["O", 0.4816, 0.841, 0.7221], ["O", 0.219, 0.3718, 0.704], ["Zr", 0.0421, 0.5021, 0.6874], ["O", 0.224, 0.5406, 0.9502], ["O", 0.8974, 0.8969, 0.9808], ["Zr", 0.2262, 0.9707, 0.8855], ["O", 0.9367, 0.9028, 0.5885], ["O", 0.2548, 0.7472, 0.7915], ["O", 0.5108, 0.1371, 0.6942], ["O", 0.4822, 0.7961, 0.8052], ["Zr", 0.9171, 0.0327, 0.929], ["O", 0.7145, 0.4726, 0.6724], ["La", 0.2708, 0.9508, 0.6468], ["O", 0.3621, 0.8906, 0.46], ["O", 0.6736, 0.0838, 0.7923], ["Zr", 0.9045, 0.973, 0.6478], ["O", 0.3605, 0.1034, 0.8749], ["Zr", 0.57, 0.8408, 0.6586], ["Zr", 0.6398, 0.1379, 0.6437], ["Zr", 0.871, 0.4141, 0.8667], ["O", 0.7245, 0.5153, 0.8538], ["O", 0.2193, 0.0021, 0.8132], ["O", 0.8678, 0.3566, 0.9868], ["Zr", 0.3251, 0.5992, 0.6352], ["O", 0.9002, 0.5908, 0.7166], ["O", 0.088, 0.877, 0.646], ["Zr", 0.7719, 0.4088, 0.7279], ["O", 0.5439, 0.6989, 0.9583], ["O", 0.2393, 0.7096, 0.4933], ["O", 0.7167, 0.9688, 0.6654], ["O", 0.9865, 0.4734, 0.9093], ["Zr", 0.0655, 0.9793, 0.7637], ["O", 0.8886, 0.0378, 0.5075], ["Zr", 0.3261, 0.7519, 0.5453], ["O", 0.6924, 0.2287, 0.4921], ["Zr", 0.8443, 0.8598, 0.5357], ["O", 0.5478, 0.533, 0.4973], ["O", 0.2151, 0.5854, 0.8535], ["O", 0.0382, 0.963, 0.8902], ["O", 0.2051, 0.6991, 0.5902], ["O", 0.3872, 0.3797, 0.4705], ["O", 0.7331, 0.5118, 0.9448], ["Zr", 0.0319, 0.7313, 0.6131], ["O", 0.4431, 0.5596, 0.7895], ["La", 0.601, 0.1322, 0.901], ["O", 0.9972, 0.7872, 0.7751], ["O", 0.5115, 0.9914, 0.6242], ["Zr", 0.7672, 0.1472, 0.5416], ["O", 0.0231, 0.1122, 0.6551], ["O", 0.9382, 0.9389, 0.7156], ["O", 0.0874, 0.1625, 0.7541], ["Zr", 0.1025, 0.6054, 0.9099], ["O", 0.2134, 0.2185, 0.4911], ["O", 0.992, 0.1786, 0.9546], ["Zr", 0.0955, 0.6534, 0.8056], ["O", 0.9574, 0.3623, 0.7331], ["O", 0.7337, 0.5429, 0.5762], ["Zr", 0.3974, 0.293, 0.6736], ["Zr", 0.9881, 0.2494, 0.6001], ["O", 0.4278, 0.6014, 0.5726], ["O", 0.6585, 0.5346, 0.7623], ["Zr", 0.3238, 0.4775, 0.7475], ["Zr", 0.2126, 0.0806, 0.5305], ["O", 0.7104, 0.3222, 0.7853], ["O", 0.6407, 0.7312, 0.6114], ["O", 0.14, 0.5253, 0.7571], ["O", 0.5441, 0.2247, 0.9579], ["O", 0.0251, 0.3436, 0.6554], ["Zr", 0.5864, 0.4501, 0.8166], ["O", 0.702, 0.9584, 0.552], ["O", 0.386, 0.5634, 0.6976], ["O", 0.8961, 0.8513, 0.468], ["O", 0.1052, 0.137, 0.5745], ["O", 0.9316, 0.0213, 0.8041], ["Zr", 0.37, 0.683, 0.8428], ["Zr", 0.5817, 0.7084, 0.757], ["O", 0.3874, 0.8668, 0.9835], ["O", 0.2715, 0.1628, 0.6666], ["O", 0.9427, 0.5605, 0.6285], ["O", 0.1549, 0.6195, 0.6636], ["O", 0.2229, 0.9379, 0.7266], ["O", 0.6782, 0.72, 0.6972], ["Zr", 0.5804, 0.1917, 0.7525], ["Zr", 0.6396, 0.6274, 0.909], ["O", 0.9777, 0.4964, 0.8174], ["O", 0.5033, 0.573, 0.8681], ["O", 0.7114, 0.2429, 0.7058]]}, "definitions": "The barrier for holes is the channel's valence edge less the insulator's, and that for electrons is the insulator's conduction edge less the channel's. By our own rule, the glass's valence edge passes over one filled level for every 20 anions, which in oxides usually puts it 0.2 to 0.7 eV under the highest, and with nitrogen can put it further. Its conduction edge passes over up to as many empty levels that are spread over fewer than ten atoms.", "run_times": ["r²SCAN and HSE06 on the channel's crystal in our DFT code (8 atoms): 40 s on 16 vCPUs (AMD EPYC).", "melt, quench and vibrations of the glass with PET-MAD, 6 runs (103 atoms): 1,222 to 3,414 s each on 4 vCPUs (AMD EPYC, Intel Xeon).", "r²SCAN relaxation of the glass in our DFT code, 6 runs (103 atoms): 112 to 885 s each on 16 vCPUs (AMD EPYC, Intel Xeon).", "levels of the glass in our DFT code, once with HSE06 and twice with dielectric-dependent PBE0, 6 runs (103 atoms): 249 to 346 s each on 16 vCPUs (AMD EPYC, Intel Xeon).", "melt and quench of the insulator on the channel with PET-MAD, 10 runs (219 atoms): 599 to 1,039 s each on 16 vCPUs (AMD EPYC, Intel Xeon).", "r²SCAN relaxation of the stack in our DFT code, 10 runs (219 atoms): 155 to 654 s each on 16 vCPUs (Intel Xeon)."]}